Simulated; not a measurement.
{"material": "Hf0.5Zr0.5O2 with Ce on 6.25% of the cation sites, as a (001) film at -2% biaxial strain", "series": ["Hf0.5Zr0.5O2 with 2 X on cation sites, in a cell of 32 formula units, as a (001) film at -2% strain: the element X changes", "Hf0.5Zr0.5O2 with 2 Ce on cation sites, in a cell of 32 formula units, as a (001) film: the strain changes", "Fluorite oxides with 2 Ce on cation sites, in a cell of 32 formula units, as a (001) film at -2% strain: the host changes", "Hf0.5Zr0.5O2 with n Ce on cation sites, in a cell of 32 formula units, as a (001) film at -2% strain: the number n changes"], "method": "Plane-wave PAW DFT in our DFT code, with static nuclei, in a neutral periodic cell of 32 formula units, Hf15Zr15Ce2O64. Structures were searched with the learned potential PET-MAD, which also proposed the steps, and relaxed on r²SCAN+rVV10's forces at the k-point (¼, ¼, ¼). Values in r²SCAN, PBEsol and LDA are each relaxed again in that functional, on its own lattice, and HSE06's are single points on the r²SCAN+rVV10 structures. Energies, gaps and charges are taken on four k-points that include Γ, after a search for lower electronic states, which also tries spin in the main method, and in the others if the gap is narrow. A gap is between the last filled and the first empty level there, a defect's included. The smooth cutoff is centred at 570 eV, or 510 eV in HSE06. The film is a bulk cell with no surfaces, whose plane is held at this strain from the same composition's stress-free polar phase (positive is tensile). It can stretch and shear out of that plane. The polar phase's long axis is a, its polar and spacer layers alternate along b, and its polar axis is c. Space groups are those of the pure oxides. The starting state was tested for a plateau by relaxing its atoms further, towards 0.001 eV/Å, and then its cell if they moved, and any fall of over 0.5 meV per formula unit was kept. The reversed states and any minimum on a route weren't tested so. The cations are in one fixed quasi-random arrangement. Coordinations are Hoppe's effective ones, with their weighted bond lengths. The dopants' and vacancies' sites aren't searched again in the reversed state, so it can differ in energy. Uniform reversal is a climbing elastic band on which the rows of anions along c are held in step, as is the ions' net shift along a and b. The atoms are otherwise free. A barrier is its top over the starting state. That top wasn't tested for a second unstable direction, so a lower way may lie beside it. The polarisation is half the charge that a reversal moves along c, by Berry phases. Those phases, and the images' and the reversed state's energies, are at (¼, ¼, ¼). The steepest slope is the field along c at which the band's own path would run downhill throughout. Nothing is relaxed in a field, so it only estimates the intrinsic coercive field. Real films switch by nuclei and moving walls, at lower fields. The free path holds no atoms, and its barrier depends on the cell's size. It was searched with PET-MAD, on which its way between the saddles rests. The other methods have only the saddle that is highest in the main one.", "known_errors": ["The checks against measurements give mean differences, for r²SCAN+rVV10 unless another method is named. Our marks were set beforehand. A value's is in brackets, and changes between compositions or stresses have to be within 50% of their size, with 80% going the right way.", "The polarisation by the tetragonal route, against spontaneous ones inferred from Y-doped HfO2 films: 12% off on 3 values (mark 20%). This met our marks.", "That polarisation, against √3 times the remanent one of (111) HfO2 films with Ce, Y or Zr: 2.1 times as large on 5 values (mark 20%); the changes are 46% off; 2 of 2 go the right way. This missed our marks. A remanent value counts only the part of a film that is polar and switches.", "The steepest slope of a uniform reversal's energy against its polarisation, on the route where it's least, against the coercive fields along c of (111) HfO2 films with Ce, Y or Zr: 7.7 times as large on 5 values (mark 50%). This missed our marks. Films switch by nuclei and moving walls.", "Barriers have no measured values. Other dopants weren't checked, nor the effects of vacancies or strain.", "VASP's r²SCAN+rVV10 differs by 4% on 22 barriers (of 74 meV per formula unit on average).", "In undoped crystals, on 24 barriers (of 106 meV per formula unit on average), the differences from the RPA are 5% for r²SCAN+rVV10, 7% for r²SCAN, 5% for PBEsol, 9% for LDA and 12% for HSE06.", "The free path is searched twice, the second time harder, and the lower sound one is kept. ", "Our DFT code warns that the Berry phases' mesh is coarse, but 2×2×4 k-points changed 15 polarisations by 0.3% at most.", "Another quasi-random arrangement of the dopants changed 48 uniform barriers by 11% on average, and 37 meV per formula unit at most."], "starting_state": {"r²SCAN+rVV10": {"a_b_c_A": [5.165, 4.965, 5.163], "angles_deg": [89.6, 90.1, 90.0], "volume_per_cation_site_A3": 33.1, "by_element": {"Ce": {"coordination": 6.7, "bond_A": 2.246, "bader_charge_e": 2.41}, "Hf": {"coordination": 6.8, "bond_A": 2.12, "bader_charge_e": 2.73}, "Zr": {"coordination": 6.8, "bond_A": 2.131, "bader_charge_e": 2.69}, "O": {"coordination": 3.4, "bond_A": 2.129, "bader_charge_e": -1.34}}, "mean_anion_shifts_from_fluorite_A": {"tetragonal_along_a": 0.337, "polar_along_c": 0.293, "antipolar_along_c": 0.293}, "mean_stress_in_the_plane_GPa": -9.8}, "gap_eV": {"r²SCAN+rVV10": 2.48, "HSE06": 4.13}}, "uniform_reversal": {"by the tetragonal structure": {"motion": "The threefold oxygens go back through their fluorite sites, and the same layers end polar.", "barrier_meV_per_formula_unit": {"r²SCAN+rVV10": 52.0, "r²SCAN": 51.9, "PBEsol": 45.9, "LDA": 40.4, "HSE06": 47.6}, "polarisation_uC_per_cm2": {"r²SCAN+rVV10": 57.4, "r²SCAN": 55.8, "PBEsol": 57.4, "LDA": 58.4}, "steepest_slope_as_a_field_there_and_back_MV_per_cm": {"r²SCAN+rVV10": [12.9, 12.4], "r²SCAN": [12.7, 12.2], "PBEsol": [11.7, 11.1], "LDA": [11.7, 10.6]}, "reversed_state's_energy_meV_per_formula_unit": {"r²SCAN+rVV10": 2.8, "r²SCAN": 2.7, "PBEsol": 2.6, "LDA": 2.6}, "r²SCAN+rVV10": {"tetragonal_minimum": "yes", "anions'_mean_travel_against_the_cations_A": 0.585, "effective_charge_of_an_anion_over_that_travel_e": -2.03, "images": {"charge_switched_uC_per_cm2": [0.0, 7.3, 14.7, 22.7, 31.1, 43.0, 57.5, 71.8, 84.0, 92.1, 100.1, 107.5, 114.8], "energy_meV_per_formula_unit": [0.0, 8.3, 27.2, 44.9, 51.4, 42.6, 33.0, 42.7, 51.8, 45.9, 28.9, 10.8, 2.8], "largest_force_left_eV_per_A": 0.03}}, "top": {"r²SCAN+rVV10": {"a_b_c_A": [5.165, 4.965, 5.162], "angles_deg": [90.7, 90.2, 90.0], "volume_per_cation_site_A3": 33.1, "by_element": {"Ce": {"coordination": 7.4, "bond_A": 2.27, "bader_charge_e": 2.41}, "Hf": {"coordination": 6.5, "bond_A": 2.113, "bader_charge_e": 2.73}, "Zr": {"coordination": 6.6, "bond_A": 2.134, "bader_charge_e": 2.69}, "O": {"coordination": 3.3, "bond_A": 2.131, "bader_charge_e": -1.35}}, "mean_anion_shifts_from_fluorite_A": {"tetragonal_along_a": 0.269, "polar_along_c": -0.125, "antipolar_along_c": -0.093}, "mean_stress_in_the_plane_GPa": -9.8}, "gap_eV": {"r²SCAN+rVV10": 2.65, "HSE06": 4.22}}}, "with the layers changing roles": {"motion": "The spacer layers turn polar as the polar ones turn into spacers. Halfway is the Pbcn structure, or the tetragonal one where the antipolar shift vanishes.", "barrier_meV_per_formula_unit": {"r²SCAN+rVV10": 52.1, "r²SCAN": 52.3, "PBEsol": 46.0, "LDA": 40.0, "HSE06": 47.3}, "polarisation_uC_per_cm2": {"r²SCAN+rVV10": 57.4, "r²SCAN": 55.8, "PBEsol": 57.3, "LDA": 58.4}, "steepest_slope_as_a_field_there_and_back_MV_per_cm": {"r²SCAN+rVV10": [13.2, 13.0], "r²SCAN": [13.0, 12.9], "PBEsol": [12.4, 12.2], "LDA": [11.4, 11.3]}, "reversed_state's_energy_meV_per_formula_unit": {"r²SCAN+rVV10": -0.6, "r²SCAN": -0.5, "PBEsol": -0.5, "LDA": -0.5}, "antipolar_shift_near_halfway_A": {"r²SCAN+rVV10": 0.0, "r²SCAN": 0.0, "PBEsol": 0.0, "LDA": 0.0}, "r²SCAN+rVV10": {"anions'_mean_travel_against_the_cations_A": 0.586, "effective_charge_of_an_anion_over_that_travel_e": -2.02, "images": {"charge_switched_uC_per_cm2": [0.0, 9.5, 18.7, 31.2, 38.6, 48.4, 57.3, 67.5, 76.4, 83.5, 96.0, 105.3, 114.8], "energy_meV_per_formula_unit": [0.0, 13.5, 37.6, 52.1, 48.1, 38.7, 35.2, 39.5, 47.9, 51.3, 36.8, 12.7, -0.6], "largest_force_left_eV_per_A": 0.03}}, "top": {"r²SCAN+rVV10": {"a_b_c_A": [5.165, 4.965, 5.159], "angles_deg": [89.6, 90.2, 90.0], "volume_per_cation_site_A3": 33.08, "by_element": {"Ce": {"coordination": 7.3, "bond_A": 2.268, "bader_charge_e": 2.41}, "Hf": {"coordination": 6.5, "bond_A": 2.117, "bader_charge_e": 2.73}, "Zr": {"coordination": 6.6, "bond_A": 2.13, "bader_charge_e": 2.69}, "O": {"coordination": 3.3, "bond_A": 2.13, "bader_charge_e": -1.35}}, "mean_anion_shifts_from_fluorite_A": {"tetragonal_along_a": 0.27, "polar_along_c": 0.123, "antipolar_along_c": 0.089}, "mean_stress_in_the_plane_GPa": -10.0}, "gap_eV": {"r²SCAN+rVV10": 2.67, "HSE06": 4.24}}}, "across the cation planes": {"motion": "The threefold oxygens go on through a plane of cations, by the Pbcm structure. That moves charge the opposite way to the other two routes.", "barrier_meV_per_formula_unit": {"r²SCAN+rVV10": 125.9, "r²SCAN": 137.3, "PBEsol": 127.5, "LDA": 126.6, "HSE06": 151.3}, "polarisation_uC_per_cm2": {"r²SCAN+rVV10": 67.5, "r²SCAN": 68.4, "PBEsol": 67.9, "LDA": 68.9}, "steepest_slope_as_a_field_there_and_back_MV_per_cm": {"r²SCAN+rVV10": [17.6, 17.4], "r²SCAN": [18.5, 18.5], "PBEsol": [18.4, 18.3], "LDA": [19.4, 19.4]}, "reversed_state's_energy_meV_per_formula_unit": {"r²SCAN+rVV10": -0.3, "r²SCAN": -0.2, "PBEsol": -0.2, "LDA": -0.3}, "r²SCAN+rVV10": {"anions'_mean_travel_against_the_cations_A": 0.705, "effective_charge_of_an_anion_over_that_travel_e": -1.98, "images": {"charge_switched_uC_per_cm2": [0.0, 8.3, 19.9, 35.8, 54.8, 67.8, 79.4, 99.1, 115.4, 126.9, 135.0], "energy_meV_per_formula_unit": [0.0, 9.5, 43.1, 97.9, 124.9, 115.0, 125.4, 97.7, 42.1, 9.0, -0.3], "largest_force_left_eV_per_A": 0.03}}, "top": {"r²SCAN+rVV10": {"a_b_c_A": [5.165, 4.965, 5.117], "angles_deg": [89.8, 89.9, 90.0], "volume_per_cation_site_A3": 32.81, "by_element": {"Ce": {"coordination": 6.5, "bond_A": 2.254, "bader_charge_e": 2.4}, "Hf": {"coordination": 6.3, "bond_A": 2.108, "bader_charge_e": 2.71}, "Zr": {"coordination": 6.4, "bond_A": 2.13, "bader_charge_e": 2.67}, "O": {"coordination": 3.1, "bond_A": 2.116, "bader_charge_e": -1.34}}, "mean_anion_shifts_from_fluorite_A": {"tetragonal_along_a": 0.39, "polar_along_c": 0.698, "antipolar_along_c": 0.69}, "mean_stress_in_the_plane_GPa": -5.5}, "gap_eV": {"r²SCAN+rVV10": 2.34, "HSE06": 3.98}}}}, "easiest_uniform_route": {"r²SCAN+rVV10": "by the tetragonal structure or with the layers changing roles (within 2 meV)", "r²SCAN": "by the tetragonal structure or with the layers changing roles (within 2 meV)", "PBEsol": "by the tetragonal structure or with the layers changing roles (within 2 meV)", "LDA": "with the layers changing roles or by the tetragonal structure (within 2 meV)", "HSE06": "with the layers changing roles or by the tetragonal structure (within 2 meV)"}, "lowest_free_path_found": {"search": "PET-MAD relaxed 14 paths, towards 3 reversed states. The one that was kept, by its r²SCAN+rVV10 top, began as the route across the cation planes, taken by single rows of oxygen. It has 6 high summits in PET-MAD, of which r²SCAN+rVV10 refined 1.", "barrier_meV_per_formula_unit": {"r²SCAN+rVV10": 34.3, "r²SCAN": 33.5, "PBEsol": 31.6, "LDA": 35.5, "HSE06": 36.7}, "PET-MAD": {"deepest_well_on_the_way_under_both_polar_states_meV_per_formula_unit": 26}, "r²SCAN+rVV10": {"barrier_eV_per_cell": 1.1, "barrier_over_the_lowest_uniform_one": 0.66, "rows_of_oxygen_at_the_top": {"under a fifth of the way": 4, "on their way": 4, "over four fifths of the way": 0}}, "top": {"r²SCAN+rVV10": {"a_b_c_A": [5.165, 4.965, 5.189], "angles_deg": [87.1, 90.1, 90.0], "volume_per_cation_site_A3": 33.23, "by_element": {"Ce": {"coordination": 6.6, "bond_A": 2.243, "bader_charge_e": 2.4}, "Hf": {"coordination": 6.6, "bond_A": 2.111, "bader_charge_e": 2.72}, "Zr": {"coordination": 6.7, "bond_A": 2.132, "bader_charge_e": 2.68}, "O": {"coordination": 3.3, "bond_A": 2.123, "bader_charge_e": -1.34}}, "mean_anion_shifts_from_fluorite_A": {"tetragonal_along_a": 0.333, "polar_along_c": 0.432, "antipolar_along_c": 0.438}, "mean_stress_in_the_plane_GPa": -9.0}, "gap_eV": {"r²SCAN+rVV10": 2.54, "HSE06": 4.2}}}, "changes": {"from": "Hf0.5Zr0.5O2 with Ce on 6.25% of the cation sites, as a (001) film at 0% biaxial strain", "the barrier to uniform reversal by the tetragonal structure, in meV per formula unit": {"r²SCAN+rVV10": -1.1, "r²SCAN": -1.9, "PBEsol": -3.4, "LDA": -5.9, "HSE06": -3.2, "methods_agree_on_the_sign": "too close to tell"}, "the barrier to uniform reversal with the layers changing roles, in meV per formula unit": {"r²SCAN+rVV10": -0.9, "r²SCAN": -0.2, "PBEsol": -3.3, "LDA": -6.1, "HSE06": -3.3, "methods_agree_on_the_sign": "too close to tell"}, "the barrier to uniform reversal across the cation planes, in meV per formula unit": {"r²SCAN+rVV10": -22.7, "r²SCAN": -24.8, "PBEsol": -24.9, "LDA": -21.7, "HSE06": -29.7, "methods_agree_on_the_sign": "yes"}, "the barrier on the lowest free path found, in meV per formula unit": {"r²SCAN+rVV10": -4.5, "r²SCAN": -6.3, "PBEsol": -4.6, "LDA": -3.1, "HSE06": -6.0, "methods_agree_on_the_sign": "yes"}, "the polarisation that reverses by the tetragonal structure, in μC/cm²": {"r²SCAN+rVV10": 6.1, "r²SCAN": 6.6, "PBEsol": 5.8, "LDA": 4.9, "methods_agree_on_the_sign": "yes"}, "the polarisation that reverses across the cation planes, in μC/cm²": {"r²SCAN+rVV10": -1.2, "r²SCAN": -1.8, "PBEsol": -0.9, "LDA": 0.1, "methods_agree_on_the_sign": "too close to tell"}}, "r²SCAN+rVV10_structure_at_the_top_by_the_tetragonal_structure": {"cell_A": [[10.33, 0.0, 0.0], [0.0, 9.931, 0.0], [-0.032, -0.118, 10.324]], "fractional_positions": {"Ce": "0.9961 0.0021 0.0220; 0.2546 0.5024 0.2726", "Hf": "0.9913 0.0063 0.5281; 0.0052 0.2524 0.7747; 0.9923 0.5030 0.5271; 0.0065 0.7498 0.2786; 0.2419 0.2453 0.5290; 0.2393 0.7464 0.5299; 0.5106 0.2449 0.2790; 0.5097 0.2480 0.7771; 0.4971 0.5028 0.0247; 0.4912 0.5070 0.5305; 0.5105 0.7452 0.2808; 0.7531 0.0051 0.7756; 0.7404 0.2468 0.0308; 0.7419 0.2471 0.5289; 0.7380 0.7465 0.0283", "Zr": "0.0075 0.2475 0.2785; 0.9934 0.5072 0.0261; 0.0059 0.7457 0.7741; 0.2555 0.0016 0.2758; 0.2565 0.0066 0.7756; 0.2462 0.2491 0.0234; 0.2555 0.5033 0.7760; 0.2473 0.7515 0.0230; 0.4951 0.0028 0.0278; 0.4907 0.0050 0.5268; 0.5058 0.7495 0.7776; 0.7571 0.0037 0.2792; 0.7574 0.5017 0.2762; 0.7553 0.5041 0.7777; 0.7426 0.7459 0.5273", "O": "0.1479 0.1269 0.1497; 0.1037 0.1123 0.3956; 0.1423 0.1144 0.6431; 0.1124 0.1257 0.8882; 0.0944 0.3695 0.1372; 0.1530 0.3593 0.3929; 0.0899 0.3633 0.6348; 0.1580 0.3678 0.8856; 0.1387 0.6262 0.1389; 0.1015 0.6209 0.4020; 0.1416 0.6148 0.6460; 0.1055 0.6195 0.8933; 0.1011 0.8690 0.1481; 0.1645 0.8602 0.3857; 0.0874 0.8617 0.6316; 0.1526 0.8691 0.8860; 0.3967 0.1352 0.1524; 0.3547 0.1356 0.4031; 0.3921 0.1358 0.6536; 0.3595 0.1329 0.9010; 0.3509 0.3886 0.1183; 0.4156 0.3867 0.3827; 0.3387 0.3915 0.6252; 0.4112 0.3897 0.8743; 0.3981 0.6385 0.1468; 0.3640 0.6426 0.4083; 0.3910 0.6345 0.6539; 0.3563 0.6306 0.9018; 0.3412 0.8946 0.1247; 0.4149 0.8952 0.3723; 0.3386 0.8903 0.6280; 0.4024 0.8857 0.8812; 0.6434 0.1131 0.1461; 0.6061 0.1120 0.3966; 0.6423 0.1178 0.6462; 0.6063 0.1182 0.8956; 0.5928 0.3612 0.1352; 0.6655 0.3546 0.3799; 0.5904 0.3638 0.6340; 0.6590 0.3657 0.8878; 0.6443 0.6134 0.1449; 0.6067 0.6088 0.3959; 0.6413 0.6166 0.6465; 0.6053 0.6189 0.8964; 0.5888 0.8589 0.1334; 0.6619 0.8564 0.3803; 0.5885 0.8644 0.6345; 0.6548 0.8677 0.8876; 0.8855 0.1388 0.1563; 0.8559 0.1337 0.4053; 0.8928 0.1358 0.6517; 0.8530 0.1402 0.8964; 0.8425 0.3906 0.1249; 0.9106 0.3914 0.3786; 0.8403 0.3900 0.6282; 0.9107 0.3946 0.8748; 0.8935 0.6340 0.1534; 0.8559 0.6338 0.4015; 0.8914 0.6335 0.6504; 0.8539 0.6356 0.9032; 0.8400 0.8827 0.1339; 0.9123 0.8917 0.3787; 0.8353 0.8954 0.6223; 0.8986 0.8874 0.8663"}}, "run_times": ["tighter r²SCAN+rVV10 relaxations of the phases in our DFT code, 7 runs (96 atoms): 71 to 122 s each on 8 vCPUs (AMD EPYC, Intel Xeon).", "one route's r²SCAN+rVV10 relaxations and elastic bands in our DFT code, with starts and steps from PET-MAD, 3 runs (96 atoms): 570 to 2,221 s each on 8 vCPUs (AMD EPYC, Intel Xeon).", "a search for paths with PET-MAD, and its r²SCAN+rVV10 saddles in our DFT code, 2 runs (96 atoms): 811 to 1,409 s each on 16 vCPUs (AMD EPYC).", "r²SCAN+rVV10 single points in our DFT code, with a search for lower electronic states and Bader charges (96 atoms): 5,962 s on 8 vCPUs (Intel Xeon).", "the phases, bands and saddle relaxed again in r²SCAN, in our DFT code, with steps from PET-MAD (96 atoms): 5,132 s on 8 vCPUs (Intel Xeon).", "tighter r²SCAN relaxations of the phases in our DFT code (96 atoms): 389 s on 8 vCPUs (AMD EPYC).", "r²SCAN single points in our DFT code, with a search for lower electronic states (96 atoms): 1,231 s on 8 vCPUs (Intel Xeon).", "the phases, bands and saddle relaxed again in PBEsol, in our DFT code, with steps from PET-MAD (96 atoms): 3,602 s on 8 vCPUs (Intel Xeon).", "tighter PBEsol relaxations of the phases in our DFT code (96 atoms): 360 s on 8 vCPUs (AMD EPYC).", "PBEsol single points in our DFT code, with a search for lower electronic states (96 atoms): 585 s on 8 vCPUs (AMD EPYC).", "the phases, bands and saddle relaxed again in LDA, in our DFT code, with steps from PET-MAD (96 atoms): 4,284 s on 8 vCPUs (Intel Xeon).", "tighter LDA relaxations of the phases in our DFT code (96 atoms): 169 s on 8 vCPUs (AMD EPYC).", "LDA single points in our DFT code, with a search for lower electronic states (96 atoms): 1,027 s on 8 vCPUs (Intel Xeon).", "HSE06 single points in our DFT code, with a search for lower electronic states (96 atoms): 6,038 s on 16 vCPUs (Intel Xeon).", "r²SCAN+rVV10 single points in our DFT code, with a search for lower electronic states and Berry phases (96 atoms): 6,925 s on 8 vCPUs (Intel Xeon).", "r²SCAN single points in our DFT code, with a search for lower electronic states and Berry phases (96 atoms): 2,060 s on 8 vCPUs (AMD EPYC).", "PBEsol single points in our DFT code, with a search for lower electronic states and Berry phases (96 atoms): 3,565 s on 8 vCPUs (Intel Xeon).", "LDA single points in our DFT code, with a search for lower electronic states and Berry phases (96 atoms): 3,325 s on 8 vCPUs (Intel Xeon)."]}